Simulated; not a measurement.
{"formula": "TlInAl2Cl8", "space_group": "R-3", "property": "band gap", "method": {"name": "HSE06, without phonons or spin–orbit coupling, but for the values that name the coupling", "program": "dft", "known_error": "In our tests on ten halides of Tl or Pb, HSE06 without spin–orbit coupling missed the measured gap by 0.3 eV on average, either way."}, "notes": ["HSE06's band edges were sought on its k-mesh, at points where the ground state's bands lie at or near their edges, and where its own levels pointed to a narrower gap. So a place that symmetry doesn't fix is usually taken from those bands, and is only rough.", "The change that spin–orbit coupling makes to the gap is from HSE06 made self-consistent with it.", "In our tests on five halides of Tl or Pb, HSE06's gap with the coupling was 0.4 to 1.0 eV narrower than the measured one.", "Coordinates of k are in the reciprocal axes of the conventional cell."], "values": {"band_gap_eV": 5.08, "gap_type": "indirect", "valence_top_at": "Γ", "conduction_bottom_at": "zone-boundary point k = (0, 0, 1.5)", "least_direct_gap_eV": 5.2, "least_direct_gap_at": "near k = (0.02, 0.26, 0.35)", "band_gap_with_spin_orbit_eV": 4.76, "gap_type_with_spin_orbit": "indirect, but nearly direct", "least_direct_gap_with_spin_orbit_eV": 4.78}, "structure": {"cell": {"a": 6.667, "c": 26.36}, "sites": [["Tl", "3a", 0, 0, 0], ["In", "3b", 0, 0, 0.5], ["Al", "6c", 0, 0, 0.2602], ["Cl", "6c", 0, 0, 0.3412], ["Cl", "18f", -0.0008, 0.4112, 0.4344]], "relaxed_in": "r²SCAN+rVV10", "starting_structure": "a calculated one from the Alexandria database"}, "ground_state": {"method": "r²SCAN+rVV10", "program": "dft", "energy_above_hull_meV_per_atom": 10, "band_gap_eV": 4.45, "band_gap_with_spin_orbit_eV": 4.1, "magnetic_order": "none"}, "run_times": {"this_property": ["HSE06 single point with band energies, 2 runs (12 atoms): 11 s (16 k-points, bands at 3 k-points) and 13 s (25 k-points, bands at 5 k-points) on 16 vCPUs (AMD EPYC).", "HSE06+SOC single point with band energies (12 atoms, 16 k-points, bands at 3 k-points): 50 s on 16 vCPUs (AMD EPYC).", "Together these used 20 vCPU-minutes."]}}